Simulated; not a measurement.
{"formula": "CoGa4", "space_group": "Im-3m", "property": "surface energy and work function", "of": {"face": "(1 0 0)", "termination": "half a plane of Co, with 4 Ga at 1.38 Å beneath it as cut"}, "method": {"name": "r²SCAN on a slab", "program": "dft", "known_error": "In our r²SCAN tests on four faces of Fe and Ni, work functions were 0.25 to 1.0 eV too low, and Fe's mean surface energy matched measurement; other magnets' are untested."}, "notes": ["The slab was started in the crystal's magnetic order, and no other was tried at the face.", "The surface stress is rough: in our test on one face of a metal, it went from 0.8 to 1.9 N/m with the mesh and the thickness.", "The moments are sizes, for each element's outermost atoms, however deep those lie. Each is within a sphere whose radius is about 0.4 of its atom's shortest bond, so a change in that bond at the face changes the value by that alone.", "The cut leaves half of one plane on each side, and a face that ends in a whole plane can have very different values.", "The cut breaks 13.2 Co–Ga (2.38 Å) and 13.2 Ga–Ga (2.75 Å) bonds per nm², for the two new faces together.", "The slab is bare and stoichiometric. A learned potential (PET-OMat) chose its cut and starting positions, from which r²SCAN relaxed it, with its middle held. A reconstruction may have been missed, and no other thickness was tried.", "The remaining notes are on the crystal's structure and ground state.", "r²SCAN puts the magnetic metals Cr, Fe and Co too low in energy beside many of their compounds, so one that has been made can seem unstable, most of all where that element is among its competing phases.", "r²SCAN can give a metal moments that are too large, or that the real one lacks, and can choose the wrong order."], "values": {"surface_energy_J_per_m2": 1.05, "work_function_eV": 4.34, "tensile_surface_stress_averaged_over_directions_N_per_m": 0.3, "outer_atoms_move_out_from_slab_middle_A": {"Co": -0.44}, "moment_within_spheres_of_topmost_atoms_μB": {"Co": 1.12}, "their_moment_within_spheres_in_the_crystal_μB": {"Co": 0.93}}, "structure": {"cell": {"a": 5.504}, "sites": [["Co", "2a", 0, 0, 0], ["Ga", "8c", 0.25, 0.25, 0.25]], "relaxed_in": "r²SCAN", "starting_structure": "a guess, made by putting other elements into another crystal's structure, and relaxing or resizing it with learned potentials", "slab": {"atoms": 40, "thickness_A": 11.0, "surface_cell": {"a": 7.78, "b": 7.78, "gamma": 90.0}}}, "ground_state": {"method": "r²SCAN", "program": "dft", "energy_above_hull_meV_per_atom": 69, "magnetic_order": "ferromagnetic"}, "notes_on_the_results": {"notes": ["Another cut of this face gives 1.08 J/m², as the mean of its two sides.", "Another cut of this face gives 1.15 J/m²."]}, "run_times": {"this_property": ["The learned potential PET-OMat, first guess at the structure, which DFT may not use (5 atoms): 10 s on 4 vCPUs (AMD EPYC).", "The learned potential PET-OMat, screening and relaxations of candidate slabs, 4 runs (at most 96 atoms): from 64 s (1 face) to 7.1 min (7 faces) on 16 vCPUs (AMD EPYC), summing to 13 min.", "r²SCAN relaxation in a fixed cell, 7 runs (spin-polarised, cell with vacuum): from 23 s (15 atoms, 64 k-points, 4 steps) to 7.1 min (60 atoms, 21 k-points, 7 steps) on 16 vCPUs, summing to 12 min.", "r²SCAN single point, 7 runs (spin-polarised): from 33 s (15 atoms, 144 k-points, cell with vacuum) to 4.6 min (60 atoms, 40 k-points, cell with vacuum) on 16 vCPUs, summing to 10 min.", "r²SCAN single point, 2 runs (5 atoms, spin-polarised): 84 s (2,448 k-points) and 97 s (2,400 k-points) on 4 vCPUs (Intel Xeon).", "Together these used 9.5 vCPU-hours.", "These runs were for 5 cuts of its faces together."]}}